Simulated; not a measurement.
{"formula": "YHfPd2", "space_group": "R-3m", "property": "relaxed structure and formation energy", "method": {"name": "r²SCAN", "program": "dft", "known_error": "On alloys and other crystals with few anions or none in our tests, it missed measured formation enthalpies by 0.05 eV per atom and volumes by 1.5% on average. Its competing phases and elements may have used any of our builds. Put on one zero, their energies agreed within 0.13 meV per atom in nine of ten, but about one magnetic run in fifty ended in another state."}, "notes": ["A learned potential took the relaxation's first steps, and DFT finished it. No distortion of lower symmetry was looked for, except any that an order of spins or orbitals brings, so the crystal may be unstable against one.", "The values with spin–orbit coupling rest on a further run, with no atom moved. All the others leave it out.", "The hull is built from a list of measured and predicted phases of these elements, in the same method. Most of those were relaxed by a learned potential and then loosely by DFT, which in a few left the potential's cell as it was.", "In our tests the cohesive energies of 22 transition metals missed by 0.4 eV per atom on average, and a compound carries its elements' errors in proportion.", "The states at the Fermi level are averaged over about 0.1 eV.", "The formation energy is relative to hcp Y (ferromagnetic in r²SCAN, unlike the real metal; the moments lower that metal by about 40 meV per Y atom), hcp Hf and fcc Pd (ferromagnetic in r²SCAN, unlike the real metal; the moments lower that metal by about 10 meV per Pd atom).", "Our list of phases has no other structure of this formula, so none was compared."], "values": {"formation_energy_eV_per_atom": -0.706, "energy_above_hull_meV_per_atom": 96, "cohesive_energy_eV_per_atom": 5.38, "band_gap_eV": 0.0, "states_at_fermi_level_per_eV_per_atom": 0.7, "unenhanced_sommerfeld_coefficient_mJ_per_K2_per_mol_of_atoms": 1.64, "density_g_per_cm3": 9.63, "volume_Å3_per_atom": 20.7, "magnetic_order": "none", "formation_energy_with_spin_orbit_eV_per_atom": -0.706, "band_gap_with_spin_orbit_eV": 0.0, "states_at_fermi_level_with_spin_orbit_per_eV_per_atom": 0.72, "dimensions_of_bonding": 3, "is_polar": false, "nearest_neighbours_Å": {"Hf–Pd": 2.74, "Y–Pd": 2.95}, "neighbours": {"Y": "8 Pd (2 at 2.95 and 6 at 3.08 Å) and 6 Hf at 3.49 Å", "Hf": "6 Pd at 2.74 Å and 6 Y at 3.49 Å", "Pd": "3 Hf at 2.74 Å, 4 Y (1 at 2.95 and 3 at 3.08 Å) and 3 Pd at 2.99 Å"}, "lowest_mixture_of_other_formulas": [{"formula": "HfPd", "space_group": "Cmcm", "share_of_atoms": 0.5, "formation_energy_eV_per_atom": -0.684, "structure_is_from": "the Materials Project"}, {"formula": "YPd", "space_group": "Cmcm", "share_of_atoms": 0.5, "formation_energy_eV_per_atom": -0.921, "structure_is_from": "the Materials Project"}], "energy_above_that_mixture_meV_per_atom": 96}, "structure": {"cell": {"a": 4.597, "c": 13.57}, "sites": [["Y", "3a", 0, 0, 0], ["Hf", "3b", 0, 0, 0.5], ["Pd", "6c", 0, 0, 0.2177]], "relaxed_in": "r²SCAN", "before_relaxation": {"source": "a calculated one from the Alexandria database", "space_group": "R-3m", "cell": {"a": 4.633, "c": 13.514}, "sites": [["Y", "3a", 0, 0, 0], ["Hf", "3b", 0, 0, 0.5], ["Pd", "6c", 0, 0, 0.2191]]}}, "notes_on_the_results": {"notes": ["No lower state came from starting with parallel or opposed spins."]}, "run_times": {"relaxation_and_ground_state": ["The learned potential PET-MAD, first guess at the structure, which DFT may not use (4 atoms): 10 s on 4 vCPUs (AMD EPYC).", "r²SCAN single point, 14 runs: from 5 s (4 atoms, 432 k-points, light settings) to 37 s (8 atoms, 216 k-points, spin-polarised, light settings) on 4 vCPUs (Intel Xeon), summing to 2.9 min.", "r²SCAN single point (8 atoms, 256 k-points, spin-polarised, light settings): 11 s on 16 vCPUs (Intel Xeon).", "r²SCAN relaxation (4 atoms, 448 k-points, 6 steps): 22 s on 4 vCPUs (Intel Xeon).", "r²SCAN relaxation (4 atoms, 2,700 k-points, 6 steps): 28 s on 16 vCPUs (Intel Xeon).", "r²SCAN single point with band energies (4 atoms, 675 k-points, bands at 288 k-points): 16 s on 4 vCPUs (Intel Xeon).", "r²SCAN single point with density of states (4 atoms, 2,000 k-points): 21 s on 4 vCPUs (Intel Xeon).", "r²SCAN+SOC single point with density of states (4 atoms, 2,000 k-points): 20 s on 16 vCPUs (Intel Xeon).", "Together these used 32 vCPU-minutes."]}}